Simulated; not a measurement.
{"formula": "ZrNiPdSn", "space_group": "F-43m", "property": "plasma frequency and Fermi velocity", "method": {"name": "r²SCAN", "program": "The DFT code and BoltzTraP2 26.3.1", "known_error": "In our tests on 28 metals, its plasma frequencies missed the measured ones by 13% in the median and were mostly too high, most of all in the magnets Fe and FeSn, at 1.7 and 2.6 times the measured."}, "notes": ["BoltzTraP2 interpolated the bands from 120 irreducible k-points. The sums over the Fermi surface are at 300 K, without spin–orbit coupling. The plasma frequency is Drude's, unscreened. All electrons are taken to have one mean free path λ, which isn't calculated. Correlations that make electrons heavier are left out."], "values": {"plasma_frequency_eV": 4.02, "rms_fermi_velocity_1e5_m_per_s": 4.82, "resistivity_times_mean_free_path_1e-16_ohm_m2": 14.9}, "structure": {"cell": {"a": 6.445}, "sites": [["Zr", "4a", 0, 0, 0], ["Ni", "4c", 0.25, 0.25, 0.25], ["Pd", "4d", 0.75, 0.75, 0.75], ["Sn", "4b", 0.5, 0.5, 0.5]], "relaxed_in": "r²SCAN", "starting_structure": "a calculated one from the Alexandria database"}, "ground_state": {"method": "r²SCAN", "program": "dft", "energy_above_hull_meV_per_atom": 118, "magnetic_order": "none"}, "notes_on_the_results": {"notes": ["On their own k-mesh, these sums have 0.45 states per eV and atom at the Fermi level."]}, "run_times": {"this_property": ["r²SCAN single point with band energies, 3 runs (4 atoms, 9×9×9 k-mesh): from 9 s (bands at 120 k-points) to 29 s (bands at 320 k-points) on 4 vCPUs, summing to 49 s.", "BoltzTraP2, band interpolation and Boltzmann transport, 2 runs (4 atoms, 3 bands): 6 s (47 irreducible k-points) and 8 s (120 irreducible k-points) on 4 vCPUs (Intel Xeon).", "Together these used 4.2 vCPU-minutes."]}}